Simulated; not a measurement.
{"formula": "YSbS3", "space_group": "P2_1/m", "property": "point defect", "of": {"defect": "Sb on Y's site"}, "method": {"name": "r²SCAN+rVV10 supercell at one k-point, searched from several starting structures in PBEsol, corrected for its size, and set against HSE06's band edges", "program": "VASP 6.6.1, with our DFT code for the band edges and the permittivity, and pydefect 0.10.1 for the correction"}, "notes": ["Charges from +2 to 0 were calculated, in a supercell of 50 atoms whose images lie 11.0 Å apart. There, at one mean-value k-point, away from Γ, VASP relaxed ten defect structures with PBEsol, and then, with r²SCAN+rVV10, the best at each charge that the defect held. A relaxation stops, often at its first step in the second functional, once it is predicted to gain under 4 meV more in the first or 8 meV in the second, and that gain is counted. One that runs out of steps may have up to 50 meV left. The size correction (after Kumagai and Oba) uses a static permittivity of 14 to 41 by axis.", "Only the nearest neighbours are listed, so longer bonds may be left out.", "The remaining notes are on the crystal's structure and ground state.", "Without spin–orbit coupling, a narrow gap in r²SCAN+rVV10 of a compound of Sb, Te, Hg or Tl can be too wide as well as too narrow."], "caution": "Some of these results are doubtful; see the notes after them.", "values": {"host_band_gap_eV": 1.38, "stable_charges": [0], "further_charges_may_be_stable": true, "transition_levels": [], "formation_energy_with_fermi_level_at_valence_band_top_eV": {"0": 0.16}, "formation_energy_with_fermi_level_in_mid_gap_eV": 0.16, "growth_for_these_energies": {"favours_the_defect": "most", "chemical_potentials_from_elements_at_0_K_eV": {"Sb": 0.0, "Y": -5.27}, "in_equilibrium_with": ["the phases into which the crystal would decompose, in its place", "solid Sb₂S₃ from the Materials Project", "solid Y₂S₃ from the Materials Project"]}}, "structure": {"cell": {"a": 7.529, "b": 3.992, "c": 7.664, "beta": 94.54}, "sites": [["Y", "2e", 0.0853, 0.25, 0.241], ["Sb", "2e", 0.4096, 0.25, 0.8234], ["S", "2e", 0.1298, 0.25, 0.6258], ["S", "2e", 0.462, 0.25, 0.3345], ["S", "2e", 0.8115, 0.25, 0.9727]], "relaxed_in": "r²SCAN+rVV10", "starting_structure": "a calculated one from the Alexandria database"}, "ground_state": {"method": "r²SCAN+rVV10", "program": "our DFT code", "energy_above_hull_meV_per_atom": 32, "magnetic_order": "none"}, "notes_on_the_results": {"notes": ["Aligned by the mean electrostatic potential, HSE06's valence-band top lies 0.24 eV below r²SCAN+rVV10's, and its conduction-band bottom 0.18 eV above r²SCAN+rVV10's, whose gap is 0.96 eV with the supercell's settings. These values leave out spin–orbit coupling, which narrows the ground state's gap by 0.02 eV. Unless it is said below, a deep level stays put while those edges move, so its depth changes by that edge's shift.", "The defect is neutral at every Fermi level, with no level in the gap.", "At a charge of 0, it has 6 S at 2.56 to 3.05 Å, where Y had 7 S at 2.73 to 2.94 Å (of which 1 S is now 3.27 Å away), and lies 0.3 Å off the site.", "These energies put the crystal 32 meV per atom above its competing phases of other formulas, so it is taken as level with them, which narrows the chemical potentials' range or fixes them.", "No run was made at a negative charge, since the search stops where PBEsol shows no level of the defect's own for more electrons, so such a state isn't ruled out.", "The remaining notes are on the crystal's structure and ground state.", "The crystal's relaxation moved far from the starting structure.", "The crystal's strongest bonds, judged by their lengths, formed layers before its relaxation, and now form a three-dimensional network."], "on_the_method": {"known_error": "This sort of defect wasn't checked systematically, but donors' levels deeper than 0.1 eV were 0.4 eV from measured ones on average, and anion vacancies' 0.6 eV; formation energies were 0.5 eV off for Schottky and Frenkel pairs, nearly all in halides, and a like calculation of neutral oxygen vacancies was 0.8 eV off."}}, "run_times": {"this_property": ["Our DFT code, r²SCAN single point, 2 runs (10 atoms): 9 s (40 k-points) and 15 s (168 k-points) on 4 vCPUs (AMD EPYC).", "Our DFT code, r²SCAN single point with band energies (10 atoms, 40 k-points, bands at 93 k-points): 6 s on 16 vCPUs (AMD EPYC).", "Our DFT code, r²SCAN single point with band energies (10 atoms, 40 k-points, bands at 11 k-points): 7 s on 4 vCPUs (AMD EPYC).", "Our DFT code, HSE06 single point with band energies (10 atoms, 72 k-points, bands at 1 k-point): 77 s on 16 vCPUs (Intel Xeon).", "Our DFT code, r²SCAN single point with band energies (10 atoms, 96 k-points, bands at 4 k-points): 10 s on 4 vCPUs (Intel Xeon).", "Our DFT code, r²SCAN DFPT Γ-point phonons, permittivity and Born charges with their ground state (10 atoms, 90 k-points, further k-points of its own for the field's response): 66 s on 16 vCPUs (Intel Xeon).", "pydefect, finite-size charge corrections, 5 runs: 2 s each on 4 vCPUs (Intel Xeon), summing to 10 s.", "Its runs, timed or not, include those on the perfect crystal, and any on an element, but not those behind its hull of competing phases."]}}